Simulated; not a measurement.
{"formula": "TiOCl3", "space_group": "P2_1", "property": "spin–orbit splittings at the band edges", "method": {"name": "r²SCAN with spin–orbit coupling", "program": "dft", "known_error": "In our tests on 11 semiconductors with no atom heavier than tellurium, r²SCAN's split-off energies were typically 5% under the measured ones (in Carrier and Wei, arXiv:cond-mat/0403409), while its gaps are usually too narrow, and its spin splittings have had only one test against measurement (Sakano et al., arXiv:1205.3005)."}, "notes": ["The bands, and so the gap, were made self-consistent with spin–orbit coupling, with no atom moved.", "Coordinates of k are in the reciprocal axes of the conventional cell.", "The remaining notes are on the crystal's structure and ground state.", "The gap of a halide in r²SCAN+rVV10 is typically 25 to 35% too narrow, by our tests."], "caution": "The crystal's structure or ground state is in some doubt; see the notes after the results.", "structure": {"cell": {"a": 3.74, "b": 14.394, "c": 9.02, "beta": 100.79}, "sites": [["Ti", "2a", -0.1409, 0, 0.2141], ["Ti", "2a", 0.5214, 0.534, 0.5194], ["O", "2a", -0.0431, 0.0334, 0.432], ["O", "2a", 0.6206, 0.5187, 0.7413], ["Cl", "2a", -0.2507, 0.0399, -0.0251], ["Cl", "2a", -0.1408, 0.847, 0.2168], ["Cl", "2a", 0.0358, 0.7719, 0.9355], ["Cl", "2a", 0.4573, 0.4109, 0.3757], ["Cl", "2a", 0.116, 0.7094, 0.7456], ["Cl", "2a", 0.4566, 0.665, 0.3932]], "relaxed_in": "r²SCAN+rVV10", "starting_structure": "a calculated one from the Alexandria database"}, "values": {"r²SCAN_gap_without_the_coupling_eV": 2.64, "r²SCAN_gap_with_the_coupling_eV": 2.62, "valence_top_at": "near k = (0.06, 0, 0.33)", "conduction_bottom_at": "Γ", "valence_spin_splitting_meV": 7, "valence_spin_splitting_coefficient_α_eV_Å": "under 0.05", "conduction_spin_splitting_meV": 0, "conduction_spin_splitting_coefficient_α_eV_Å": "under 0.05"}, "ground_state": {"method": "r²SCAN+rVV10", "program": "dft", "energy_above_hull_meV_per_atom": 30, "magnetic_order": "none"}, "notes_on_the_results": {"notes": ["Without the coupling, neither edge is a threefold level that lies clear of the other bands, so no split-off energy is given.", "Spins at the valence edge: the band's two branches lie 7.4 meV apart. The edge lies 0.137 Å⁻¹ from the zone-boundary point k = (0, 0, 0.5), where time reversal makes them meet, and under 1 meV higher than the band there. Near that point they have no splitting that is linear in k, or one with a coefficient under 0.05 eV Å. The fit gives about 0.035, which is too small to be resolved here.", "Spins at the conduction edge: the band's two branches lie within 1 meV of each other. Near Γ they have no splitting that is linear in k, or one with a coefficient under 0.05 eV Å.", "The remaining notes are on the crystal's structure and ground state.", "The crystal's relaxation moved far from the starting structure."]}, "run_times": {"this_property": ["r²SCAN single point (20 atoms, 20 k-points): 20 s on 4 vCPUs (Intel Xeon).", "r²SCAN single point (20 atoms, 80 k-points): 20 s on 16 vCPUs (Intel Xeon).", "r²SCAN single point with band energies (20 atoms, 20 k-points, bands at 88 k-points): 37 s on 16 vCPUs (Intel Xeon).", "r²SCAN single point with band energies (20 atoms, 20 k-points, bands at 14 k-points): 40 s on 4 vCPUs (Intel Xeon).", "r²SCAN+SOC single point with band energies (20 atoms, 20 k-points, with a search for the band edges over many further k-points): 2.6 min on 16 vCPUs (Intel Xeon).", "Together these used 61 vCPU-minutes."]}}